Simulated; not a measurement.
{"formula": "ScAuGe", "space_group": "F-43m", "property": "refractive index and optical absorption", "method": {"name": "r²SCAN by independent particles, moved to HSE06's gap, without excitons, local fields, phonons or spin–orbit coupling", "program": "dft", "known_error": "In our tests on 54 crystals with direct gaps over 1.2 eV, it missed the refractive index measured below the gap by 3% on average, while Abbe numbers were about a quarter too high, and absorption near the edge was often only half the measured."}, "notes": ["The remaining notes are on the crystal's structure and ground state.", "In an intermetallic compound, boride, carbide or silicide of a transition metal, the gap in r²SCAN can be too wide as well as too narrow.", "With spin–orbit coupling a gap in r²SCAN is usually too narrow, so it needn't be nearer the real one than the gap without."], "caution": "Some of these results are doubtful; see the notes after them.", "values": {"refractive_index_at_long_wavelengths": 4.23, "electronic_permittivity": 17.9, "refractive_index_at_589_nm": 5.43, "abbe_number": null, "onset_of_direct_absorption_at_1_per_μm_eV": 1.27, "onset_above_band_gap_eV": 0.77, "onset_of_direct_absorption_at_10_per_μm_eV": 1.51, "direct_absorption_at_589_nm_per_μm": 39, "efficiency_of_an_ideal_solar_cell_0.5_μm_thick_by_direct_absorption_percent": 7.7}, "structure": {"cell": {"a": 6.234}, "sites": [["Sc", "4a", 0, 0, 0], ["Au", "4c", 0.25, 0.25, 0.25], ["Ge", "4b", 0.5, 0.5, 0.5]], "relaxed_in": "r²SCAN", "starting_structure": "a calculated one from the Materials Project"}, "ground_state": {"method": "r²SCAN", "program": "dft", "energy_above_hull_meV_per_atom": 11, "magnetic_order": "none"}, "notes_on_the_results": {"notes": ["Every transition is moved up by 0.27 eV, which makes the least direct gap 1.26 eV, as in HSE06. The band gap in HSE06 is 0.50 eV, and without phonons nothing is absorbed between the two.", "The transition across r²SCAN's least direct gap, at Γ, is allowed: its Kane energy 2|p|²/m is 6.83 eV, as a mean over polarisations. That is summed over the 3 transitions within about 0.03 eV of the lowest.", "Up to 8 eV, the mean ε₂, smoothed by 0.1 eV, has peaks of 27 at 2.9 eV and 18 at 4.5 eV.", "Light of 589 nm lies above the direct gap, so the index there is the real part of a complex one, which we haven't tested and which can change fast with the wavelength. The index doesn't rise from 656 nm to 486, where it is 5.38 and 4.77, so it has no Abbe number.", "Sunlight (AM1.5G) offers 66.7 mA/cm² above the band gap of 0.50 eV, of which a film 500 nm thick on a mirror, with no reflection at its front, absorbs 36.6 by direct transitions. With only the radiative loss of a perfect absorber with that gap, a film's efficiency would be 7.7%. With so indirect a gap a real film also absorbs with a phonon's help, as silicon does, and could be far more efficient.", "Spin–orbit coupling, which is left out, narrows the least direct gap by 0.20 eV, and may move the onsets by as much. A solar cell's efficiency could be far from this one.", "The onsets share the error of HSE06's gap. In our tests on 27 semiconductors to which it gave under 1 eV, HSE06 missed the measured gap by 0.2 eV on average.", "The remaining notes are on the crystal's structure and ground state.", "The crystal lies 11 meV per atom above another structure of this formula, a measured one (COD 1510169) in space group P6_3mc."]}, "run_times": {"this_property": ["HSE06 single point (3 atoms, 6×6×6 k-mesh): 7 s on 16 vCPUs (AMD EPYC).", "r²SCAN single point with independent-particle optics (3 atoms, 8×8×8 k-mesh, 40 bands, k·p interpolation between the k-points): 18 s on 4 vCPUs (AMD EPYC).", "r²SCAN single point with independent-particle optics (3 atoms, 8×8×8 k-mesh, 1 k-point for the optics, 11 empty bands): 7 s on 4 vCPUs (AMD EPYC).", "Together these used 3.5 vCPU-minutes."]}}